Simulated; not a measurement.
{"formula": "Y3HfRu4", "space_group": "R-3m", "property": "relaxed structure and formation energy", "method": {"name": "r²SCAN", "program": "dft", "known_error": "On alloys and other crystals with few anions or none in our tests, it missed measured formation enthalpies by 0.05 eV per atom and volumes by 1.5% on average. Its competing phases and elements may have used any of our builds. Put on one zero, their energies agreed within 0.13 meV per atom in nine of ten, but about one magnetic run in fifty ended in another state."}, "notes": ["A learned potential took the relaxation's first steps, and DFT finished it. No distortion of lower symmetry was looked for, except any that an order of spins or orbitals brings, so the crystal may be unstable against one.", "The values with spin–orbit coupling rest on a further run, with no atom moved. All the others leave it out.", "The hull is built from a list of measured and predicted phases of these elements, in the same method. Most of those were relaxed by a learned potential and then loosely by DFT, which in a few left the potential's cell as it was.", "In our tests the cohesive energies of 22 transition metals missed by 0.4 eV per atom on average, and a compound carries its elements' errors in proportion.", "The states at the Fermi level are averaged over about 0.1 eV.", "A label such as Y1 counts that element's sites, in the structure's order.", "The formation energy is relative to hcp Y (ferromagnetic in r²SCAN, unlike the real metal; the moments lower that metal by about 40 meV per Y atom), hcp Hf and hcp Ru.", "Our list of phases has no other structure of this formula, so none was compared."], "values": {"formation_energy_eV_per_atom": -0.424, "energy_above_hull_meV_per_atom": 40, "cohesive_energy_eV_per_atom": 5.91, "band_gap_eV": 0.0, "states_at_fermi_level_per_eV_per_atom": 0.54, "unenhanced_sommerfeld_coefficient_mJ_per_K2_per_mol_of_atoms": 1.27, "density_g_per_cm3": 9.42, "volume_Å3_per_atom": 18.72, "magnetic_order": "none", "formation_energy_with_spin_orbit_eV_per_atom": -0.425, "band_gap_with_spin_orbit_eV": 0.0, "states_at_fermi_level_with_spin_orbit_per_eV_per_atom": 0.55, "dimensions_of_bonding": 3, "is_polar": false, "nearest_neighbours_Å": {"Hf–Ru": 2.8, "Y–Ru": 2.8}, "neighbours": {"Y1": "8 Ru (6 at 2.93 and 2 at 2.99 Å) and 6 Y at 3.36 Å", "Y2": "8 Ru at 2.80 to 3.03 Å, 3 Hf at 3.33 Å and 3 Y at 3.36 Å", "Hf": "8 Ru (2 at 2.80 and 6 at 2.87 Å) and 6 Y at 3.33 Å", "Ru1": "5 Y (1 at 2.80, 3 at 2.92 and 1 at 2.99 Å), 3 Hf at 2.87 Å and 6 Ru (3 at 3.25 and 3 at 3.33 Å)", "Ru2": "1 Hf at 2.80 Å, 7 Y (3 at 2.87, 3 at 2.93 and 1 at 3.03 Å) and 3 Ru at 3.33 Å"}, "lowest_mixture_of_other_formulas": [{"formula": "Y3Ru2", "space_group": "I4/mmm", "share_of_atoms": 0.391, "formation_energy_eV_per_atom": -0.331, "structure_is_by_analogy": true}, {"formula": "YHf2Ru3", "space_group": "P4/mmm", "share_of_atoms": 0.375, "formation_energy_eV_per_atom": -0.698, "structure_is_from": "Alexandria"}, {"formula": "YRu2", "space_group": "P6_3/mmc", "share_of_atoms": 0.234, "formation_energy_eV_per_atom": -0.314, "structure_is_from": "the Materials Project"}], "energy_above_that_mixture_meV_per_atom": 40}, "structure": {"cell": {"a": 4.725, "c": 23.246}, "sites": [["Y", "3a", 0, 0, 0], ["Y", "6c", 0, 0, 0.2491], ["Hf", "3b", 0, 0, 0.5], ["Ru", "6c", 0, 0, 0.1287], ["Ru", "6c", 0, 0, 0.3796]], "relaxed_in": "r²SCAN", "before_relaxation": {"source": "a guess, made by putting other elements into a known structure and scaling its cell", "space_group": "R-3m", "cell": {"a": 4.765, "c": 23.183}, "sites": [["Y", "3a", 0, 0, 0], ["Y", "6c", 0, 0, 0.2538], ["Hf", "3b", 0, 0, 0.5], ["Ru", "6c", 0, 0, 0.1274], ["Ru", "6c", 0, 0, 0.3783]]}}, "notes_on_the_results": {"notes": ["No lower state came from starting with parallel or opposed spins."]}, "run_times": {"relaxation_and_ground_state": ["The learned potential PET-MAD, first guess at the structure, which DFT may not use (8 atoms): 8 s on 4 vCPUs (AMD EPYC).", "r²SCAN single point, 9 runs: from 7 s (8 atoms, 256 k-points, light settings) to 23 s (16 atoms, 128 k-points, spin-polarised, light settings) on 4 vCPUs, summing to 2.4 min.", "r²SCAN single point, 2 runs (16 atoms, 128 k-points, spin-polarised, light settings): 16 s each on 16 vCPUs (AMD EPYC).", "r²SCAN relaxation (8 atoms, 256 k-points, 6 steps): 16 s on 4 vCPUs (AMD EPYC).", "r²SCAN single point with band energies (8 atoms, 338 k-points, bands at 154 k-points): 7 s on 16 vCPUs (Intel Xeon).", "r²SCAN single point with density of states (8 atoms, 108 k-points, 864-point k-mesh for the density of states): 13 s on 4 vCPUs (AMD EPYC).", "r²SCAN+SOC single point with density of states (8 atoms, 108 k-points, 864-point k-mesh for the density of states): 13 s on 16 vCPUs (Intel Xeon).", "Together these used 26 vCPU-minutes."]}}